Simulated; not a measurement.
{"formula": "TiRuZn4", "space_group": "F-43m", "property": "band gap", "method": {"name": "HSE06, without phonons or spin–orbit coupling, but for the values that name the coupling", "program": "dft", "known_error": "In our tests on 13 compounds of Ru, Rh or Os without moments, to which it gave under 2.3 eV, HSE06's gap was always wider than the measured one, by 0.35 eV on average."}, "notes": ["The change that spin–orbit coupling makes to the gap is from HSE06 made self-consistent with it."], "caution": "Some of these results are doubtful; see the notes after them.", "structure": {"cell": {"a": 6.878}, "sites": [["Ti", "4a", 0, 0, 0], ["Ru", "4c", 0.25, 0.25, 0.25], ["Zn", "16e", 0.6248, 0.6248, 0.6248]], "relaxed_in": "r²SCAN", "starting_structure": "a calculated one from the Alexandria database"}, "values": {"band_gap_eV": 0.26, "gap_type": "direct", "valence_top_at": "W", "conduction_bottom_at": "W", "least_direct_gap_eV": 0.26, "band_gap_with_spin_orbit_eV": 0.21, "least_direct_gap_with_spin_orbit_eV": 0.21}, "ground_state": {"method": "r²SCAN", "program": "dft", "energy_above_hull_meV_per_atom": 10, "band_gap_eV": 0.07, "magnetic_order": "none"}, "notes_on_the_results": {"notes": ["In so narrow a gap the coupling may have inverted the bands, which this calculation doesn't check."]}, "run_times": {"this_property": ["HSE06 single point with band energies, 2 runs (6 atoms, 6×6×6 k-mesh): 14 s (bands at 3 k-points) and 17 s (bands at 2 k-points) on 16 vCPUs.", "r²SCAN+SOC single point with band energies (6 atoms, 5×5×5 k-mesh, with a search for the band edges over many further k-points): 4 s on 16 vCPUs (Intel Xeon).", "HSE06+SOC single point with band energies, 2 runs (6 atoms, 6×6×6 k-mesh): 76 s (bands at 1 k-point) and 2.0 min (bands at 3 k-points) on 16 vCPUs (AMD EPYC).", "Together these used 62 vCPU-minutes."]}}